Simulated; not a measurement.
{"formula": "RbH2PO3", "space_group": "P2_1/c", "property": "surface energy and band edges", "of": {"face": "(0 1 1)", "termination": "H, with H2O4 at 0.60 Å beneath it as cut"}, "method": {"name": "r²SCAN on a slab, with HSE06 for the band edges that are marked so", "program": "dft", "known_error": "In our tests on ten faces, ionisation energies were on average 0.4 eV off in HSE06 and 0.8 in r²SCAN, and up to 1.1 and 1.7 too low (MgO), and seven faces' affinities 0.3 and 0.4 eV off on average, and up to 0.9 and 1.2; the surface energy is untested."}, "notes": ["The band edges are the crystal's own, and leave out the face's states in the gap.", "The slab is bare and stoichiometric. A learned potential (PET-OMat) chose its cut and starting positions, from which r²SCAN relaxed it, with its middle held. A reconstruction may have been missed.", "The remaining notes are on the crystal's structure and ground state.", "The gap in r²SCAN is typically 20 to 30% too narrow, by our tests."], "caution": "Some of these results are doubtful; see the notes after them.", "structure": {"cell": {"a": 7.547, "b": 8.695, "c": 12.535, "beta": 102.59}, "sites": [["Rb", "4e", 0.0531, 0.0192, 0.2305], ["Rb", "4e", 0.3992, 0.2408, 0.4875], ["H", "4e", 0.1945, 0.5906, 0.0187], ["H", "4e", 0.2676, 0.5916, 0.5487], ["H", "4e", 0.2357, 0.1505, 0.6931], ["H", "4e", 0.3704, 0.6384, 0.2444], ["P", "4e", 0.0719, 0.715, 0.0027], ["P", "4e", 0.4738, 0.5022, 0.2529], ["O", "4e", -0.0008, 0.7368, 0.1036], ["O", "4e", 0.062, 0.1891, 0.604], ["O", "4e", 0.1943, 0.6436, 0.4815], ["O", "4e", 0.3297, 0.1291, 0.7612], ["O", "4e", 0.395, 0.0052, 0.1374], ["O", "4e", 0.4497, 0.5149, 0.847]], "relaxed_in": "r²SCAN", "starting_structure": "a measured one from the Crystallography Open Database", "slab": {"atoms": 168, "thickness_A": 21.3, "surface_cell": {"a": 7.55, "b": 15.26, "gamma": 79.7}}}, "values": {"surface_energy_J_per_m2": 0.21, "ionisation_energy_eV": 6.86, "electron_affinity_eV": -0.22, "ionisation_energy_hse06_eV": 7.66, "electron_affinity_hse06_eV": -0.44, "filled_surface_states_above_valence_top_eV": 0.55, "tensile_surface_stress_averaged_over_directions_N_per_m": 0.1, "outer_atoms_move_out_from_slab_middle_A": {"H": 0.36}}, "ground_state": {"method": "r²SCAN", "program": "dft", "energy_above_hull_meV_per_atom": 4, "magnetic_order": "none"}, "notes_on_the_results": {"notes": ["The slab's lowest empty level lies 0.8 eV below the crystal's conduction band. It isn't counted as a state of the face, since it is bound by under 0.7 eV, if at all, and so probably spreads into the vacuum.", "The gap is wider than any in our tests, so the band edges may be off by more than in those.", "The cut breaks 8.8 Rb–O (2.90 to 3.09 Å) and 3.5 Rb–H (3.35 Å) bonds per nm², besides 1.8 Rb–O (3.35 Å) contacts and 1.8 H···O (1.55 Å) hydrogen bonds, for the two new faces together.", "Another cut of this face gives 0.18 J/m²."]}, "run_times": {"this_property": ["The learned potential PET-OMat, first guess at the structure, which DFT may not use (56 atoms): 30 s on 4 vCPUs (AMD EPYC).", "The learned potential PET-OMat, screening and relaxations of candidate slabs, 4 runs: from 8.2 min (at most 128 atoms, 1 face) to 29 min (at most 128 atoms, 9 faces) on 16 vCPUs (AMD EPYC), summing to 70 min.", "r²SCAN relaxation in a fixed cell, 12 runs (cell with vacuum): from 57 s (112 atoms, 4 k-points, 11 steps) to 3.5 min (168 atoms, 6 k-points, 6 steps) on 16 vCPUs, summing to 23 min.", "r²SCAN single point, 21 runs: from 5 s (56 atoms, 18 k-points) to 99 s (168 atoms, 6 k-points, cell with vacuum) on 16 vCPUs, summing to 15 min.", "r²SCAN single point with band energies, 7 runs: from 6 s (56 atoms, 12 k-points, bands at 1 k-point) to 4.1 min (168 atoms, 6 k-points, bands at 14 k-points, cell with vacuum) on 16 vCPUs, summing to 15 min.", "HSE06 single point with band energies (56 atoms, 12 k-points, bands at 2 k-points): 60 s on 32 vCPUs (Intel Xeon).", "HSE06 single point, 6 runs (112 atoms, 2 k-points, cell with vacuum): 60 s to 2.5 min each on 16 vCPUs, summing to 9.7 min.", "Together these used 36 vCPU-hours.", "These runs were for 6 cuts of its faces together."]}}